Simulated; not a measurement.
{"formula": "CdGa2S4", "space_group": "I-4", "property": "an insulator's optical gap, which is its quasiparticle gap less the exciton's binding", "method": {"name": "G₀W₀ with the Wannier–Mott model, starting from the crystal as relaxed in r²SCAN", "program": "dft", "as_run": ["Optical gap by G₀W₀, with the Wannier–Mott model in place of the Bethe–Salpeter equation, in the DFT code, from r²SCAN's states on its structure from r²SCAN. Spin–orbit coupling, phonons and the ions' screening are left out."], "by_quantity": ["optical gap: G₀W₀ and the Wannier–Mott model, for the lowest exciton, which may be dark or indirect; with the binding by the Wannier–Mott model"], "in_general": "The lowest singlet exciton's binding energy is taken off G₀W₀'s gap from r²SCAN, which copper can make 1 eV too low. Spin–orbit coupling, phonons and the ions' screening are left out. The result missed 45 measured optical gaps above 3 eV by 0.4 eV on average, against HSE06's 0.8. It was 0.3 eV too high in d⁰ and f⁰ oxides under 5 eV, probably partly because our basis is incomplete, and averaged 0.3 too low above 5 eV. The DFT code calculates the quasiparticle levels and solves the equation. Our own scripts extrapolate both in k-points and basis, subtract the binding from the gap, and use the Wannier–Mott formula for an exciton that is too wide.", "caveats": ["No parameter was fitted to measurement, but r²SCAN is G₀W₀'s usual start here because it came nearest to measured gaps in tests, which may have included this crystal."]}, "notes": ["Optical gap by G₀W₀, with the Wannier–Mott model in place of the Bethe–Salpeter equation, in the DFT code, from r²SCAN's states on its structure from r²SCAN. Spin–orbit coupling, phonons and the ions' screening are left out."], "structure": {"cell": {"a": 5.6, "c": 10.198}, "sites": [["Cd", "2a", 0, 0, 0], ["Ga", "2b", 0, 0, 0.5], ["Ga", "2c", 0, 0.5, 0.25], ["S", "8g", 0.2332, 0.2271, 0.6354]], "relaxed_in": "r²SCAN", "starting_structure": "a measured one from the Crystallography Open Database"}, "values": {"optical_gap_by_G₀W₀_and_the_Wannier–Mott_model_in_eV": "3.63 (with the binding by the Wannier–Mott model)", "energy_of_the_lowest_direct_exciton_by_G₀W₀_and_the_Wannier–Mott_model_in_eV": 3.63, "excess_of_the_least_direct_gap_over_the_band_gap_by_G₀W₀_before_the_exciton_in_eV": 0, "binding_energy_of_the_exciton_that_the_optical_gap_counts_in_eV": "0.08 (by the Wannier–Mott model)", "band_gap_by_G₀W₀_before_the_exciton_in_eV": 3.71, "is_found_to_have_a_dark_or_weak_lowest_exciton_with_no_bright_line_within_0.4_eV_(counted_as_no_if_its_brightness_isn't_calculated)": false}, "notes_on_the_results": {"notes": ["Band gap by G₀W₀: 3.71 eV, direct, at Γ. Other k-points, in another valley or along a flat band, lie so near an edge in energy that whether the gap is direct is too close to tell. Taken at face value, the valence band is 0.02 eV lower at a point near k = (0.17, 0, 0.33) than at Γ. Here k is in the reciprocal axes of the conventional cell.", "The bands' curvature at r²SCAN's least direct gap suggests an exciton with a radius of 17 Å, too wide for the equation's k-meshes, so the equation wasn't tried. The Wannier–Mott model stands in, with r²SCAN's masses and an electronic permittivity of 5.36 by perturbation theory. It gives a binding energy of 0.08 eV. The exciton's brightness isn't calculated.", "Optical gap: 3.63 eV, with a numerical error of about 0.08 eV."], "on_the_method": {"caveats": ["The bands' curvature at r²SCAN's least direct gap suggests an exciton with a radius of 17 Å, too wide for the equation's k-meshes, so the equation wasn't tried. The Wannier–Mott model stands in, with r²SCAN's masses and an electronic permittivity of 5.36 by perturbation theory. It gives a binding energy of 0.08 eV."], "uncertainty_of_the_calculation": {"optical gap": "0.08 eV"}}}, "run_times": {"this_calculation": ["G₀W₀@r²SCAN quasiparticle energies with their ground state, 6 runs (7 atoms): from 9 s (4 k-points, 398 bands, 100 eV screening cutoff) to 49 s (4 k-points, 1,565 bands, 260 eV screening cutoff) on 4 vCPUs (AMD EPYC), summing to 2.3 min.", "r²SCAN single point with band energies, 2 runs (7 atoms): 10 s (4×4×4 k-mesh, bands at 4 k-points) and 13 s (245 k-points, bands at 53 k-points) on 4 vCPUs (AMD EPYC).", "r²SCAN DFPT permittivity and Born charges with their ground state (7 atoms, 128 k-points, 128-point k-mesh for the field's response in a reduced basis, 960-point k-mesh for the sum of the electric susceptibility): 81 s on 16 vCPUs (AMD EPYC).", "Together these used 32 vCPU-minutes."]}}